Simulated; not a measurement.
{"conductor": "Pd2Al3 (D513)", "space_group": "P-3m1 (164)", "shape": "a free-standing wire along [2-1-10]", "atoms_in_the_bare_cut's_repeat": "Al7Pd5", "nominal_diameter_nm_at_r²SCAN's_lattice": 0.76, "series": ["The wires of Pd2Al3 (D513) along [2-1-10]", "Conductors' bare wires of about 0.8 nm in diameter"], "about": "The ballistic conductance counts the channels that are open along the current, with the atoms at rest. It's the most that this perfect periodic structure could pass, with ideal contacts, and isn't a resistivity: a real line conducts far less once it's longer than a mean free path, and roughness can scatter its surface's states most.", "method": "Plane-wave PAW DFT in VASP, in r²SCAN, PBEsol, RPBE and PBEsol+SOC, at 450 eV, with the datasets Al and Pd, about 11 Å of vacuum and no dipole correction. The structure is r²SCAN's, and in PBEsol and RPBE it's scaled evenly to that method's own bulk volume, without being relaxed again. PBEsol+SOC adds spin–orbit coupling to PBEsol's converged potential, without further self-consistency. The self-consistent run, which gives the work function, has a Gaussian smearing of 0.06 eV, and k-points that span 60 Å or more. In its fixed potential we took the bands and their slopes at 65 k-points in r²SCAN, on a mesh that is 6 times as fine near the Fermi level. Our own script then continued each level linearly across its cell of that mesh, found the chemical potential at 300 K, and averaged the number of open channels over the electrons' energies. The bulk's values are calculated likewise, along the same direction. The nominal diameter and cross-section are those of a cylinder that holds the conductor's atoms at the bulk's mean volume for an atom. The excess energy is at 0 K, over as much of the bulk crystal as its atoms make, with the rest as Pd metal. That is a lower bound, as the conductor may form a richer compound before it can stand beside that element. 1 fΩ m² is 10⁻¹⁵ Ω m², and one quantum is 77.5 µS.", "structure_found_by": "Of the round cuts of about this diameter through the crystal, we took the one that breaks the fewest bonds for its girth and keeps near the formula, by a count of bonds and not by DFT. It keeps r²SCAN's bulk lattice along its axis, in the shortest repeat. PBEsol relaxed all its atoms, both as cut and from a shaken start with no symmetry. The shaken one ended no lower, to within 5 meV, so r²SCAN then relaxed the other. Longer repeats and other packings weren't searched, so it needn't be the lowest form, and a real wire might reconstruct or break up. r²SCAN's relaxation has 0.1 eV of smearing, and k-points that span 80 Å or more. With those it also tried a start with parallel moments and one with mixed signs. No moment of 0.1 μB stayed that lowers the cell by 3 meV, so the final runs start with no spin. r²SCAN was also searched again with its final run's settings, from parallel and mixed moments, and the lowest settled state is taken if it's over 3 meV lower, in that method alone and with no further relaxation.", "tests": "Our sums gave free electrons' exact conductance within 1% in one, two and three dimensions, but they can miscount at a node or a small gap, usually upwards, unless the mesh there is very fine. Several metals' bulk conductances are within about 1% of those that a second code, our DFT code, gave by another method, and CoSi's and CuAl2's within 3%. A finer mesh moved most tested bulks' by at most about 1%. In six wires, of Cu, Ru, Mo, NiAl, CoSi and NbAs, a cutoff of 600 eV, 5 Å more vacuum or denser k-points in the self-consistent run moved r²SCAN's conductance by at most 1.3%, its excess energy by 0.2% and its work function by 0.09 eV (2%). Two other settings matter more. ", "lab_check": "The conductance hasn't been checked against measurements. The work functions missed our check, on 24 clean faces of ten elements, in films of 1.5 nm or more, against Derry, Kern and Worth's recommended values (as arXiv:1902.07811 quotes them). On average r²SCAN's were 0.28 eV (5.9%) off, PBEsol's 0.20 eV (4.2%) and RPBE's 0.41 eV (8.7%), mostly too low, where our mark was 5%. Their changes between faces were 38 to 43% off, against a mark of 35%, though about 89% had the right sign.", "doubts": ["Some of these results are doubtful; see the notes after them."], "results": {"r²SCAN": {"ballistic_conductance_along": {"[2-1-10]": {"in_quanta_of_2e2_over_h": 3.36, "per_area_of_the_cross_section_per_fOhm_m2": 0.575, "the_bulk's_per_fOhm_m2": 0.538, "over_the_bulk's": 1.07, "quanta_with_the_chemical_potential_shifted_by_eV": {"-0.2": 2.19, "-0.1": 2.45, "+0.1": 3.4, "+0.2": 2.85}, "conductivity_over_the_bulk's_if_all_states_had_one_lifetime": 0.696}}, "density_of_states_at_the_chemical_potential_per_eV_and_atom_of_the_conductor": 0.354, "the_bulk's_density_of_states": 0.22, "work_function_eV": 4.29, "excess_energy_eV_per_atom": 0.948, "excess_energy_per_nominal_surface_J_m2": 1.81}, "PBEsol": {"lengths_scaled_by": 0.9976, "ballistic_conductance_along": {"[2-1-10]": {"in_quanta_of_2e2_over_h": 3.4, "per_area_of_the_cross_section_per_fOhm_m2": 0.586, "the_bulk's_per_fOhm_m2": 0.558, "over_the_bulk's": 1.05, "quanta_with_the_chemical_potential_shifted_by_eV": {"-0.2": 2.66, "-0.1": 2.26, "+0.1": 3.3, "+0.2": 3.14}, "conductivity_over_the_bulk's_if_all_states_had_one_lifetime": 0.623}}, "density_of_states_at_the_chemical_potential_per_eV_and_atom_of_the_conductor": 0.43, "the_bulk's_density_of_states": 0.239, "work_function_eV": 4.29, "excess_energy_eV_per_atom": 0.969, "excess_energy_per_nominal_surface_J_m2": 1.86}, "RPBE": {"lengths_scaled_by": 1.014, "ballistic_conductance_along": {"[2-1-10]": {"in_quanta_of_2e2_over_h": 3.32, "per_area_of_the_cross_section_per_fOhm_m2": 0.553, "the_bulk's_per_fOhm_m2": 0.546, "over_the_bulk's": 1.01, "quanta_with_the_chemical_potential_shifted_by_eV": {"-0.2": 2.49, "-0.1": 2.17, "+0.1": 3.1, "+0.2": 3.23}, "conductivity_over_the_bulk's_if_all_states_had_one_lifetime": 0.566}}, "density_of_states_at_the_chemical_potential_per_eV_and_atom_of_the_conductor": 0.451, "the_bulk's_density_of_states": 0.251, "work_function_eV": 4.16, "excess_energy_eV_per_atom": 0.763, "excess_energy_per_nominal_surface_J_m2": 1.42}, "PBEsol+SOC": {"lengths_scaled_by": 0.9976, "ballistic_conductance_along": {"[2-1-10]": {"in_quanta_of_2e2_over_h": 3.39, "per_area_of_the_cross_section_per_fOhm_m2": 0.583, "the_bulk's_per_fOhm_m2": 0.555, "over_the_bulk's": 1.05, "quanta_with_the_chemical_potential_shifted_by_eV": {"-0.2": 2.67, "-0.1": 2.3, "+0.1": 3.33, "+0.2": 3.09}, "conductivity_over_the_bulk's_if_all_states_had_one_lifetime": 0.622}}, "density_of_states_at_the_chemical_potential_per_eV_and_atom_of_the_conductor": 0.452, "the_bulk's_density_of_states": 0.239}}, "agreement_on_the_conductance_per_area": {"[2-1-10]": {"range_across_methods_as_percent_of_their_mean": 6, "it_is": "within 3% of the bulk's in at least one method"}}, "inside_the_wire": {"about": "In r²SCAN. The shares of the conductance along [2-1-10] weigh each state by its projections on the atoms' spheres, which favour d orbitals.", "a_bond_joins_atoms_of_the_ideal_cut_within_A": 3.08, "percent_of_the_bulk's_bonds_lost": 33, "mean_change_in_a_bond's_length_percent": -1.4, "widest_distance_across_between_nuclei_A": 7.2, "percent_of_atoms_that_lost_a_bond": 83, "percent_of_the_conductance_on_those": 83}, "structure_in_r²SCAN": {"repeat_A": [[4.2184, 0.0, 0.0]], "currents'_directions": {"[2-1-10]": [1.0, 0.0, 0.0]}, "atoms_A": [["Pd", 2.109, 4.986, 7.59], ["Al", 0.0, 3.927, 8.467], ["Pd", 0.0, 6.265, 9.372], ["Al", 0.0, 6.511, 6.856], ["Al", 2.109, 5.11, 10.189], ["Pd", 2.109, 2.714, 9.671], ["Al", 2.109, 2.46, 7.129], ["Al", 2.109, 7.59, 8.674], ["Al", 2.109, 5.927, 5.361], ["Pd", 0.0, 1.527, 8.015], ["Pd", 0.0, 8.657, 7.933], ["Al", 0.0, 1.927, 10.509]]}, "notes_on_the_results": {"doubts": ["An atom moved by 0.7 Å from the ideal cut, so this has partly rebuilt itself, and may no longer have the named faces or the crystal's packing."]}, "run_times": ["r²SCAN relaxation of a bulk crystal, in VASP, 4 runs (1 to 5 atoms): 14 to 93 s each on 16 vCPUs (AMD EPYC, Intel Xeon).", "r²SCAN bands of a bulk crystal, in VASP (5 atoms): 320 s on 32 vCPUs (AMD EPYC).", "PBEsol relaxation of a bulk crystal, in VASP, 4 runs (1 to 5 atoms): 7 to 89 s each on 16 vCPUs (AMD EPYC, Intel Xeon).", "PBEsol bands of a bulk crystal, in VASP (5 atoms): 315 s on 32 vCPUs (Intel Xeon).", "RPBE relaxation of a bulk crystal, in VASP, 4 runs (1 to 5 atoms): 10 to 83 s each on 16 vCPUs (AMD EPYC, Intel Xeon).", "RPBE bands of a bulk crystal, in VASP (5 atoms): 164 s on 32 vCPUs (AMD EPYC).", "PBEsol bands with spin–orbit coupling of a bulk crystal, in VASP (5 atoms): 662 s on 32 vCPUs (AMD EPYC).", "PBEsol relaxation of a wire, in VASP, 2 runs (12 atoms): 89 to 246 s each on 32 vCPUs (AMD EPYC).", "r²SCAN relaxation of a wire, in VASP (12 atoms): 239 s on 32 vCPUs (Intel Xeon).", "r²SCAN single point of a wire, in VASP, 4 runs (12 atoms): 244 to 551 s each on 32 vCPUs (AMD EPYC).", "r²SCAN bands of a wire, in VASP (12 atoms): 511 s on 32 vCPUs (Intel Xeon).", "r²SCAN single point of a bulk crystal, in VASP, 2 runs (1 to 5 atoms): 18 to 387 s each on 16 vCPUs (AMD EPYC).", "PBEsol bands of a wire, in VASP (12 atoms): 285 s on 32 vCPUs (AMD EPYC).", "PBEsol single point of a bulk crystal, in VASP, 2 runs (1 to 5 atoms): 14 to 219 s each on 16 vCPUs (AMD EPYC).", "RPBE bands of a wire, in VASP (12 atoms): 277 s on 32 vCPUs (AMD EPYC).", "RPBE single point of a bulk crystal, in VASP, 2 runs (1 to 5 atoms): 11 to 138 s each on 16 vCPUs (AMD EPYC, Intel Xeon).", "PBEsol bands with spin–orbit coupling of a wire, in VASP (12 atoms): 665 s on 32 vCPUs (AMD EPYC)."]}